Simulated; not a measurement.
{"formula": "C13H17ClN2O3S", "space_group": "P-1", "property": "electric field gradients and quadrupole couplings", "method": {"name": "r²SCAN+rVV10", "program": "dft", "known_error": "In our tests on 74 crystals, 83 quadrupole couplings of various elements lay typically 10% from the measured ones, and within 25% four times in five, though small ones can be far off."}, "notes": ["The gradients are for atoms at rest. Vzz is the tensor's principal value of largest size. A coupling is the size of eQVzz/h, for the isotope's tabulated quadrupole moment Q (Stone, IAEA, INDC(NDS)-0833, 2021). A site's number counts its element's sites in the structure's order.", "Our tests had no ²H, and no ¹⁴N in a molecule. Where water or a CH₃, NH₃ or NH₄ group turns, a measured coupling is an average, and can be far smaller.", "The remaining notes are on the crystal's structure and ground state.", "In a crystal of molecules, the gap in r²SCAN+rVV10 was typically 35 to 45% narrower than by G₀W₀ in our tests."], "caution": "Some of these results are doubtful; see the notes after them.", "values": {"sites": {"C1": {"Vzz_1e21_V_per_m2": 0.89, "asymmetry": 0.93}, "C2": {"Vzz_1e21_V_per_m2": 0.78, "asymmetry": 0.5}, "C3": {"Vzz_1e21_V_per_m2": 5.18, "asymmetry": 0.15}, "C4": {"Vzz_1e21_V_per_m2": 3.67, "asymmetry": 0.76}, "C5": {"Vzz_1e21_V_per_m2": -1.98, "asymmetry": 0.96}, "C6": {"Vzz_1e21_V_per_m2": -2.53, "asymmetry": 0.5}, "C7": {"Vzz_1e21_V_per_m2": -2.79, "asymmetry": 0.76}, "C8": {"Vzz_1e21_V_per_m2": 1.74, "asymmetry": 0.66}, "C9": {"Vzz_1e21_V_per_m2": 4.67, "asymmetry": 0.07}, "C10": {"Vzz_1e21_V_per_m2": 2.06, "asymmetry": 0.2}, "C11": {"Vzz_1e21_V_per_m2": -3.24, "asymmetry": 0.28}, "C12": {"Vzz_1e21_V_per_m2": 1.81, "asymmetry": 0.22}, "C13": {"Vzz_1e21_V_per_m2": 4.6, "asymmetry": 0.16}, "H1": {"Vzz_1e21_V_per_m2": 2.72, "asymmetry": 0.07, "isotope": "2H", "quadrupole_coupling_size_MHz": 0.188, "highest_NQR_line_MHz": 0.144}, "H2": {"Vzz_1e21_V_per_m2": 2.97, "asymmetry": 0.21, "isotope": "2H", "quadrupole_coupling_size_MHz": 0.205, "highest_NQR_line_MHz": 0.165}, "H3": {"Vzz_1e21_V_per_m2": 2.69, "asymmetry": 0.06, "isotope": "2H", "quadrupole_coupling_size_MHz": 0.186, "highest_NQR_line_MHz": 0.142}, "H4": {"Vzz_1e21_V_per_m2": 2.71, "asymmetry": 0.05, "isotope": "2H", "quadrupole_coupling_size_MHz": 0.187, "highest_NQR_line_MHz": 0.142}, "H5": {"Vzz_1e21_V_per_m2": 2.69, "asymmetry": 0.02, "isotope": "2H", "quadrupole_coupling_size_MHz": 0.186, "highest_NQR_line_MHz": 0.14}, "H6": {"Vzz_1e21_V_per_m2": 2.74, "asymmetry": 0.03, "isotope": "2H", "quadrupole_coupling_size_MHz": 0.19, "highest_NQR_line_MHz": 0.143}, "H7": {"Vzz_1e21_V_per_m2": 2.65, "asymmetry": 0.05, "isotope": "2H", "quadrupole_coupling_size_MHz": 0.183, "highest_NQR_line_MHz": 0.14}, "H8": {"Vzz_1e21_V_per_m2": 2.76, "asymmetry": 0.21, "isotope": "2H", "quadrupole_coupling_size_MHz": 0.191, "highest_NQR_line_MHz": 0.153}, "H9": {"Vzz_1e21_V_per_m2": 2.64, "asymmetry": 0.09, "isotope": "2H", "quadrupole_coupling_size_MHz": 0.183, "highest_NQR_line_MHz": 0.141}, "H10": {"Vzz_1e21_V_per_m2": 2.76, "asymmetry": 0.1, "isotope": "2H", "quadrupole_coupling_size_MHz": 0.19, "highest_NQR_line_MHz": 0.148}, "H11": {"Vzz_1e21_V_per_m2": 2.87, "asymmetry": 0.09, "isotope": "2H", "quadrupole_coupling_size_MHz": 0.198, "highest_NQR_line_MHz": 0.153}, "H12": {"Vzz_1e21_V_per_m2": 2.72, "asymmetry": 0.08, "isotope": "2H", "quadrupole_coupling_size_MHz": 0.188, "highest_NQR_line_MHz": 0.145}, "H13": {"Vzz_1e21_V_per_m2": 2.91, "asymmetry": 0.09, "isotope": "2H", "quadrupole_coupling_size_MHz": 0.201, "highest_NQR_line_MHz": 0.155}, "H14": {"Vzz_1e21_V_per_m2": 2.7, "asymmetry": 0.09, "isotope": "2H", "quadrupole_coupling_size_MHz": 0.186, "highest_NQR_line_MHz": 0.144}, "H15": {"Vzz_1e21_V_per_m2": 2.63, "asymmetry": 0.08, "isotope": "2H", "quadrupole_coupling_size_MHz": 0.182, "highest_NQR_line_MHz": 0.14}, "H16": {"Vzz_1e21_V_per_m2": 2.89, "asymmetry": 0.08, "isotope": "2H", "quadrupole_coupling_size_MHz": 0.2, "highest_NQR_line_MHz": 0.154}, "H17": {"Vzz_1e21_V_per_m2": 2.8, "asymmetry": 0.07, "isotope": "2H", "quadrupole_coupling_size_MHz": 0.194, "highest_NQR_line_MHz": 0.149}, "O1": {"Vzz_1e21_V_per_m2": -15.1, "asymmetry": 0.06, "isotope": "17O", "quadrupole_coupling_size_MHz": 9.36, "highest_NQR_line_MHz": 2.81}, "O2": {"Vzz_1e21_V_per_m2": 17.7, "asymmetry": 0.77, "isotope": "17O", "quadrupole_coupling_size_MHz": 10.9, "highest_NQR_line_MHz": 3.01}, "O3": {"Vzz_1e21_V_per_m2": 17.5, "asymmetry": 0.77, "isotope": "17O", "quadrupole_coupling_size_MHz": 10.9, "highest_NQR_line_MHz": 2.99}, "N1": {"Vzz_1e21_V_per_m2": -6.67, "asymmetry": 0.48, "isotope": "14N", "quadrupole_coupling_size_MHz": 3.3, "highest_NQR_line_MHz": 2.86}, "N2": {"Vzz_1e21_V_per_m2": -5.6, "asymmetry": 0.78, "isotope": "14N", "quadrupole_coupling_size_MHz": 2.77, "highest_NQR_line_MHz": 2.62}, "S": {"Vzz_1e21_V_per_m2": 20.8, "asymmetry": 0.72, "isotope": "33S", "quadrupole_coupling_size_MHz": 34.8, "highest_NQR_line_MHz": 18.9}, "Cl": {"Vzz_1e21_V_per_m2": 32.8, "asymmetry": 0.03, "Vzz_axis": "towards a neighbouring C", "isotope": "35Cl", "quadrupole_coupling_size_MHz": 64.7, "highest_NQR_line_MHz": 32.4}}}, "structure": {"cell": {"a": 7.37, "b": 9.052, "c": 10.654, "alpha": 98.73, "beta": 99.39, "gamma": 100.93}, "sites": [["C", "2i", 0.0061, 0.1918, 0.0469], ["C", "2i", 0.028, 0.7143, 0.8323], ["C", "2i", 0.0564, 0.2849, 0.9465], ["C", "2i", 0.0819, 0.81, 0.7345], ["C", "2i", 0.1498, 0.7702, 0.511], ["C", "2i", 0.2792, 0.0102, 0.4371], ["C", "2i", 0.3086, 0.1697, 0.4781], ["C", "2i", 0.3296, 0.9524, 0.322], ["C", "2i", 0.3348, 0.3747, 0.6527], ["C", "2i", 0.3797, 0.2676, 0.4005], ["C", "2i", 0.4045, 0.0522, 0.2469], ["C", "2i", 0.4267, 0.2099, 0.2848], ["C", "2i", 0.4825, 0.8501, 0.1109], ["H", "2i", 0.0489, 0.651, 0.0835], ["H", "2i", 0.0412, 0.6073, 0.6061], ["H", "2i", 0.0812, 0.2135, 0.8619], ["H", "2i", 0.098, 0.3742, 0.2141], ["H", "2i", 0.1213, 0.8956, 0.9989], ["H", "2i", 0.117, 0.1312, 0.0735], ["H", "2i", 0.1405, 0.653, 0.8563], ["H", "2i", 0.1902, 0.9834, 0.6069], ["H", "2i", 0.2749, 0.4498, 0.5942], ["H", "2i", 0.2924, 0.3891, 0.7461], ["H", "2i", 0.3109, 0.8303, 0.2936], ["H", "2i", 0.3483, 0.767, 0.0946], ["H", "2i", 0.3986, 0.3901, 0.4304], ["H", "2i", 0.4206, 0.1698, 0.8075], ["H", "2i", 0.4888, 0.4019, 0.666], ["H", "2i", 0.4817, 0.286, 0.2238], ["H", "2i", 0.4581, 0.1611, 0.9758], ["O", "2i", 0.1174, 0.9502, 0.7559], ["O", "2i", 0.2625, 0.2174, 0.594], ["O", "2i", 0.4577, 0.0035, 0.1341], ["N", "2i", 0.0907, 0.7232, 0.6182], ["N", "2i", 0.2054, 0.9217, 0.5214], ["S", "2i", 0.1448, 0.6319, 0.3848], ["Cl", "2i", 0.274, 0.4296, 0.009]], "relaxed_in": "r²SCAN+rVV10", "starting_structure": "a measured one from the Crystallography Open Database"}, "ground_state": {"method": "r²SCAN+rVV10", "program": "dft", "energy_above_hull_meV_per_atom": 218, "magnetic_order": "none"}, "notes_on_the_results": {"notes": ["By Löwdin's projections, Cl's p orbital along the axis of Vzz holds 1.32 electrons, and the two across it 1.96 each on average. These counts move charge from anions to cations, so they compare only between sites with like neighbours, and to about 0.03 electron. In our tests such counts followed large changes of a gradient, but not always those of about 10%.", "Where the asymmetry is near 1, Vzz's sign and axis say little.", "The remaining notes are on the crystal's structure and ground state.", "Its volume ends 8% smaller than in the measured structure from which it began. The calculation leaves out thermal and zero-point expansion."]}, "run_times": {"this_property": ["r²SCAN+rVV10 single point with electric field gradients (74 atoms, 60 k-points): 21 s on 16 vCPUs (AMD EPYC).", "r²SCAN+rVV10 single point (74 atoms, 60 k-points): 45 s on 16 vCPUs (AMD EPYC).", "Together these used 18 vCPU-minutes."]}}